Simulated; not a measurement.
{"formula": "Mg2P2O7", "space_group": "C2/m", "property": "point defect", "of": {"defect": "interstitial O"}, "method": {"name": "r²SCAN supercell at one k-point, searched from several starting structures in PBEsol, relaxed in VASP, given its energies by single points in our DFT code, corrected for its size, and set against HSE06's band edges", "program": "VASP 6.6.1 for the supercells' structures, with our DFT code for their energies, our DFT code for the band edges and the permittivity, and pydefect 0.10.1 for the correction", "known_error": "This sort of defect wasn't checked systematically, but donors' levels deeper than 0.1 eV were 0.4 eV from measured ones on average, and anion vacancies' 0.6 eV; formation energies were 0.5 eV off for Schottky and Frenkel pairs, nearly all in halides, and a like calculation of neutral oxygen vacancies was 0.8 eV off. All those tests but the oxygen vacancies' had VASP's energies for the supercells, and not our DFT code's. The cells weren't relaxed again in our DFT code, which would usually change the energies only slightly. A capture's relaxation and emission peak are more sensitive to that."}, "notes": ["Charges from +2 to −2 were calculated, in a supercell of 88 atoms whose images lie 9.8 Å apart. There, at one mean-value k-point, away from Γ, VASP relaxed 16 defect structures with PBEsol, and then, with r²SCAN, the best at each charge that the defect held. A relaxation stops, often at its first step in the second functional, once it is predicted to gain under 4 meV more in the first or 8 meV in the second, and that gain is counted. One that runs out of steps may have up to 50 meV left. The size correction (after Kumagai and Oba) uses a static permittivity of 6.1 to 11.6 by axis.", "The remaining notes are on the crystal's structure and ground state.", "The gap in r²SCAN is typically 20 to 30% too narrow, by our tests."], "caution": "Some of these results are doubtful; see the notes after them.", "structure": {"cell": {"a": 6.462, "b": 8.288, "c": 4.507, "beta": 103.66}, "sites": [["Mg", "4g", 0, 0.3121, 0], ["P", "4i", 0.2198, 0, 0.4065], ["O", "2c", 0, 0, 0.5], ["O", "4i", 0.3811, 0, 0.7131], ["O", "8j", 0.2264, 0.1524, 0.2203]], "relaxed_in": "r²SCAN", "starting_structure": "a calculated one from the Materials Project"}, "values": {"host_band_gap_eV": 7.5, "stable_charges": [2, 1, 0, -1, -2], "transition_levels": [{"charges": "+2/+1", "above_valence_band_eV": 0.35, "below_conduction_band_eV": 7.14}, {"charges": "+1/0", "above_valence_band_eV": 1.03, "below_conduction_band_eV": 6.47}, {"charges": "0/-1", "above_valence_band_eV": 2.91, "below_conduction_band_eV": 4.59}, {"charges": "-1/-2", "above_valence_band_eV": 2.98, "below_conduction_band_eV": 4.52}], "formation_energy_with_fermi_level_at_valence_band_top_eV": {"+2": 1.77, "+1": 2.12, "0": 3.15, "-1": 6.06, "-2": 9.04}, "formation_energy_with_fermi_level_in_mid_gap_eV": 1.54, "growth_for_these_energies": {"favours_the_defect": "most", "chemical_potentials_from_elements_at_0_K_eV": {"O": -1.1}, "in_equilibrium_with": ["O₂ gas at 1000 K and 1 bar"]}, "opposite_growth": {"chemical_potentials_from_elements_at_0_K_eV": {"O": -3.42}, "in_equilibrium_with": ["elemental P", "solid Mg₃(PO₄)₂ from the Materials Project"], "adds_to_formation_energy_eV": 2.32}, "unpaired_electrons": {"+2": 0, "+1": 1, "0": 0, "-1": 1, "-2": 0}, "capture_of_a_carrier": {"charge_before": -1, "captures": "electron", "zero_phonon_line_eV": 4.52, "relaxation_energy_eV": 2.16, "mean_phonon_energy_meV": 80, "huang_rhys_factor": 26.9, "classical_barrier_to_nonradiative_capture_eV": 0.64, "emission_peak_if_radiative_eV": 2.35, "emission_width_at_300_K_eV": 1.03}}, "ground_state": {"method": "r²SCAN", "program": "our DFT code", "energy_above_hull_meV_per_atom": 0, "magnetic_order": "none"}, "notes_on_the_results": {"notes": ["Aligned by the mean electrostatic potential, HSE06's valence-band top lies 0.88 eV below r²SCAN's, and its conduction-band bottom 0.31 eV above r²SCAN's, whose gap is 6.31 eV with the supercell's settings. Unless it is said below, a deep level stays put while those edges move, so its depth changes by that edge's shift.", "The formation energies and levels are from single points in our DFT code with r²SCAN, at the same k-point, on the structures that VASP relaxed: the perfect cell's and the defect's at charges of +2, +1, 0, −1 and −2. The elements' energies are our DFT code's too, as the chemical potentials are. The structures, the spins, the orbitals that decide which states count and the relaxation that follows a capture are VASP's. So are r²SCAN's own gap and band edges above, and the energy by which the perfect crystal traps a carrier, which therefore compares only roughly with the energies here.", "At a charge of −2, it has 1 P at 1.52 Å and 1 Mg at 2.00 Å, and one O atom has moved 1.3 Å away from it. At a charge of −1, with one unpaired electron and 81% of the atoms' spin on two O, it has 1 P at 1.55 Å and 1 Mg at 2.19 Å, and one O atom has moved 1.0 Å away from it. At a charge of 0, it has 1 O at 1.47 Å and 1 P at 1.61 Å, and one O atom has moved 0.7 Å away from it. At a charge of +1, with one unpaired electron and 58% of the atoms' spin on one O, it has 1 O at 1.38 Å. At a charge of +2, it has 2 O at 1.44 to 1.51 Å.", "From its element at 0 K, whatever else that would form, it costs 1.10 eV less.", "At a charge of −1 the defect can capture an electron from the conduction-band bottom, which frees 4.52 eV. The atoms then move, by 4.9 amu^½ Å in mass-weighted distance, and give 2.16 eV to phonons, so the emission peaks at 2.35 eV. Of that relaxation, 0.58 eV is the correction for the cell's size, mostly for the ions' polarisation beyond it. The motion and its forces are only those within the cell. By the forces that set off that motion, the phonons' mean energy is 80 meV, and so the Huang–Rhys factor is 27. That makes the band 0.98 eV wide at half its height in the cold, and 1.03 eV at 300 K. The two states' parabolas cross 0.64 eV up, which is the classical barrier to capture without light. Any error in HSE06's gap passes into these energies. Stiff modes rule the phonons' mean energy, so the Huang–Rhys factor is a lower bound. The electron is taken from its band's edge, though by this method it first traps itself in this crystal, by 1.68 eV, which would lower the zero-phonon line by as much. In our tests in GaN, this method's emission peaks were 0.15 to 0.9 eV too low.", "O₂ is taken as no richer than at 1000 K and 1 bar, and all else is at 0 K. With the Fermi level less than 2.98 eV below the conduction-band bottom its energy is below zero, so it would form until it had pushed the Fermi level back.", "The level (+2/+1) lies inside r²SCAN's own valence band, and would leave the gap if it moved with that edge to HSE06's. By this method, the last hole at a charge of +2 and +1 is bound hardly more deeply, if at all, than one that traps itself in the perfect crystal, which gains 0.99 eV with its self-interaction avoided. So it may belong or pass to the host, and those charges may not be stable. The charge −1 is stable by only 0.03 eV, which is within this method's error, so it may not be stable at all. Each charge's spin was chosen at a k-point that splits degenerate levels, and in PBEsol unless another came close there, so a higher one may be the true one. Only its likeliest places were calculated, so a lower one may have been missed. Only the nearest neighbours are listed, so longer bonds may be left out. HSE06 often makes so wide a gap too narrow, by a few tenths of an eV or, in the widest, by over 2 eV, so levels may lie further from one edge or both than is given, and one just inside the true gap may be missed. The edges' error also passes into the formation energies of charged states, and of those with a shallow or localised carrier.", "Another form of this crystal is 4 meV per atom lower, so this one may be unstable to a distortion that this supercell can't hold."]}, "run_times": {"this_property": ["Our DFT code, r²SCAN single point, 7 runs: from 5 s (11 atoms, 80 k-points) to 41 s (89 atoms, 1 k-point, spin-polarised, charged cell) on 4 vCPUs, summing to 2.6 min.", "Our DFT code, HSE06 single point with band energies (11 atoms, 48 k-points, bands at 2 k-points): 16 s on 16 vCPUs (AMD EPYC).", "Our DFT code, r²SCAN single point with band energies (11 atoms, 192 k-points, bands at 4 k-points): 6 s on 4 vCPUs (AMD EPYC).", "Our DFT code, r²SCAN DFPT Γ-point phonons, permittivity and Born charges with their ground state (11 atoms, 80 k-points, further k-points of its own for the field's response): 13 s on 16 vCPUs (AMD EPYC).", "pydefect, finite-size charge corrections, 17 runs: 2 to 3 s each on 4 vCPUs, summing to 44 s.", "Its runs, timed or not, include those on the perfect crystal, and any on an element, but not those behind its hull of competing phases."]}}